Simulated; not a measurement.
{"formula": "ZnIn2O4", "space_group": "Fd-3m", "property": "surface energy and band edges", "of": {"face": "(1 1 0)", "termination": "half a plane of InO2, with ZnInO2 at 1.58 Å beneath it as cut"}, "method": {"name": "r²SCAN on a slab, with HSE06 for the band edges that are marked so", "program": "dft", "known_error": "In our tests on ten faces, ionisation energies were on average 0.4 eV off in HSE06 and 0.8 in r²SCAN, and up to 1.1 and 1.7 too low (MgO), and seven faces' affinities 0.3 and 0.4 eV off on average, and up to 0.9 and 1.2; the surface energy is untested."}, "notes": ["The band edges are the crystal's own, and leave out the face's states in the gap.", "The cut leaves half of one plane on each side, and a face that ends in a whole plane can have very different values.", "The cut breaks 14.2 In–O (2.18 Å) and 3.6 Zn–O (2.02 Å) bonds per nm², for the two new faces together.", "The slab is bare and stoichiometric. A learned potential (PET-OMat) chose its cut and starting positions, from which r²SCAN relaxed it, with its middle held. A reconstruction may have been missed.", "The remaining notes are on the crystal's structure and ground state.", "The gap of an oxide of Zn, Cd, In or tetravalent Sn in r²SCAN is often half the real one."], "caution": "The crystal's structure or ground state is in some doubt; see the notes after the results.", "values": {"surface_energy_J_per_m2": 1.48, "ionisation_energy_eV": 7.01, "electron_affinity_eV": 5.09, "ionisation_energy_hse06_eV": 7.75, "electron_affinity_hse06_eV": 4.79, "gap_at_face_eV": 1.07, "filled_surface_states_above_valence_top_eV": 0.85, "tensile_surface_stress_averaged_over_directions_N_per_m": -0.4, "outer_atoms_move_out_from_slab_middle_A": {"O": -0.03, "In": -0.15}}, "structure": {"origin_choice": 2, "cell": {"a": 8.925}, "sites": [["Zn", "8a", 0.125, 0.125, 0.125], ["In", "16d", 0.5, 0.5, 0.5], ["O", "32e", 0.256, 0.256, 0.256]], "relaxed_in": "r²SCAN", "starting_structure": "a calculated one from the Materials Project", "slab": {"atoms": 84, "thickness_A": 18.9, "surface_cell": {"a": 6.31, "b": 8.93, "gamma": 90.0}}}, "ground_state": {"method": "r²SCAN", "program": "dft", "energy_above_hull_meV_per_atom": 33, "magnetic_order": "none"}, "notes_on_the_results": {"notes": ["The remaining notes are on the crystal's structure and ground state.", "Learned potentials relaxed some other structures of this formula and put them higher, and DFT didn't calculate them, so one may still be lower."]}, "run_times": {"this_property": ["The learned potential PET-OMat, first guess at the structure, which DFT may not use (14 atoms): 19 s on 4 vCPUs (AMD EPYC).", "The learned potential PET-OMat, screening and relaxations of candidate slabs, 3 runs (at most 128 atoms): from 1.9 min (1 face) to 5.1 min (8 faces) on 16 vCPUs, summing to 9.5 min.", "r²SCAN relaxation in a fixed cell (84 atoms, 4 k-points, cell with vacuum, 5 steps): 4 s on one H100 GPU.", "r²SCAN single point, 2 runs: 11 s (28 atoms, 54 k-points) and 67 s (84 atoms, 9 k-points, cell with vacuum) on 4 vCPUs (AMD EPYC).", "r²SCAN relaxation in a fixed cell, 6 runs (cell with vacuum): from 20 s (56 atoms, 6 k-points, 5 steps) to 2.4 min (84 atoms, 24 k-points, 5 steps) on 16 vCPUs (Intel Xeon), summing to 6.9 min.", "r²SCAN single point, 8 runs (cell with vacuum): from 28 s (56 atoms, 8 k-points) to 96 s (84 atoms, 45 k-points) on 16 vCPUs, summing to 6.9 min.", "r²SCAN single point, 6 runs: from 6 s (14 atoms, 80 k-points) to 8.0 min (28 atoms, 585 k-points) on 4 vCPUs, summing to 12 min.", "r²SCAN single point with band energies, 3 runs (cell with vacuum): from 2.5 min (84 atoms, 12 k-points, bands at 16 k-points) to 3.4 min (140 atoms, 9 k-points, bands at 16 k-points) on 16 vCPUs (Intel Xeon), summing to 8.3 min.", "r²SCAN single point with band energies (14 atoms, 4×4×4 k-mesh, bands at 1 k-point): 11 s on 4 vCPUs (Intel Xeon).", "HSE06 single point (14 atoms, 4×4×4 k-mesh): 13 s on 16 vCPUs (AMD EPYC).", "HSE06 single point, 3 runs (cell with vacuum): from 85 s (56 atoms, 4 k-points) to 4.5 min (56 atoms, 8 k-points) on 16 vCPUs (Intel Xeon), summing to 9.2 min.", "Together these used 12 vCPU-hours and 4 s of an H100.", "These runs were for 4 cuts of its faces together."]}}